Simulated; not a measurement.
{"material": "amorphous H₃₇Si₃₇N₂₆ at 2.243 g/cm³", "family": "covalent amorphous films", "design": {"base": "Si", "second": "H", "second_percent": 37, "third": "N", "third_percent": 26, "fourth": null, "fourth_percent": 0, "packing": 93}, "nominal_atomic_percent": {"H": 37.0, "N": 26.0, "Si": 37.0}, "method": "One cell of this glass, which learned potentials quenched from the melt and DFT then relaxed. One cell's values scatter about the glass's. Springs hindered gas molecules from forming while it was hot, and where there is Si they also hinder any O from bonding to C or H. The density is an input. So fast a quench leaves far more dangling bonds than a real film has, and the composition may really crystallise or unmix. VASP then calculated the cells in r²SCAN+rVV10 at one k-point, without spin. A cell counts as relaxed if no force is over 0.15 eV/Å. A learned potential proposes how the ions follow a strain or a field, and directions in which it slides are pinned. That can leave one cell's modulus a fifth too high. The moduli are Voigt's averages, an upper bound. Neighbours are counted within 0.4 Å of the sum of their covalent radii but not across four-membered rings, and their means are over the atoms other than hydrogen. The mean bond length averages each kind of bond's median, and leaves out bonds to hydrogen. The formation energy is from the elements' crystals and molecules, whose runs had their own cutoff and k-meshes, with no correction. The electrons' responses are plain r²SCAN's. The spectrum is of independent electrons on a finer mesh, with the empty bands raised by HSE06's shift. The index is at 633 nm, from ε∞ in a finite field, with that spectrum's dispersion. A defect's absorption can pull a cell's index below √ε∞.", "check_against_measurements": {"summary": "Against measurements on deposited films, at their measured densities, this method's mean error, and its root-mean-square error in a change, were: Young's modulus 15% high and 31% (9 cases, and 4 with no value); index 31% high and 76% (10 cases, and 7 with no value); dielectric constant κ 4% low and 23% (13 cases, and 1 with no value). Over amorphous materials of all sorts, they were 1% high and 2% for 50 bond lengths, and 1% high and 13% for 53 coordination numbers. The index did no better than predicting no change. No formation energy or thermal conductivity was compared.", "properties": {"Young's modulus": {"bar": "missed, with an error in a change of 31%, against a bar of 22% and 143% for predicting no change", "least_change_taken_as_resolved": "37%"}, "dielectric constant κ": {"bar": "missed, with an error in a change of 23%, against a bar of 15% and 40% for predicting no change", "least_change_taken_as_resolved": "27%"}, "mean bond length": {"bar": "missed, with an error in a change of 2.7% among films, against a bar of 2% and 22% for predicting no change", "least_change_taken_as_resolved": "4%"}, "mean coordination number": {"bar": "missed, with an error in a change of 13% (15% among films), against a bar of 10% and 69% for predicting no change", "least_change_taken_as_resolved": "17%"}}, "failed": {"refractive index": "an error in a change of 76%, against a bar of 3.5% and 18% for predicting no change"}}, "atoms_in_the_cell": {"H": 51, "N": 35, "Si": 51}, "density_g_per_cm3": 2.243, "youngs_modulus_gpa": 91.232, "mean_coordination": 3.593, "mean_bond_length_angstrom": 1.872, "formation_energy_ev_per_atom": -0.426, "pressure_gpa": 4.334, "static_dielectric_constant": 7.395, "refractive_index": 2.293, "bulk_modulus_gpa": 73.501, "shear_modulus_gpa": 35.276, "electronic_dielectric_constant": 4.799, "hse06_gap_between_levels_at_gamma_ev": 2.68, "failures": [], "structure_from_the_learned_potential": {"cubic_cell_side_angstrom": 11.348, "positions_angstrom": {"H": [[7.474, 8.238, 8.463], [7.076, 5.258, 5.888], [6.044, 6.986, 10.514], [1.949, 3.537, 2.059], [11.176, 8.221, 10.27], [10.294, 7.668, 6.856], [0.941, 0.988, 10.658], [5.485, 1.778, 5.675], [1.279, 9.725, 8.41], [8.512, 3.091, 6.135], [0.815, 0.179, 5.136], [4.502, 4.769, 10.122], [6.36, 1.633, 11.259], [2.975, 7.254, 0.547], [9.66, 0.134, 6.727], [8.393, 5.201, 3.165], [2.706, 8.843, 9.618], [5.876, 8.467, 5.946], [5.659, 0.106, 3.229], [0.055, 9.838, 6.427], [1.671, 4.459, 9.587], [0.113, 5.697, 9.129], [10.933, 4.686, 2.081], [9.758, 7.711, 4.28], [9.517, 1.201, 4.389], [5.914, 3.819, 7.858], [7.35, 0.765, 4.787], [5.862, 5.548, 4.145], [1.865, 8.847, 11.088], [6.623, 3.599, 9.957], [3.327, 5.133, 8.59], [1.168, 2.951, 11.305], [5.627, 9.096, 7.849], [7.742, 7.918, 4.249], [9.654, 9.285, 8.314], [6.749, 6.001, 8.095], [4.86, 7.385, 9.445], [9.845, 4.94, 5.319], [3.991, 8.547, 10.933], [2.605, 0.939, 5.202], [8.168, 7.231, 6.561], [8.697, 10.314, 3.882], [2.14, 7.592, 7.5], [8.254, 4.758, 8.543], [0.402, 2.163, 2.156], [4.083, 6.929, 2.631], [8.002, 10.439, 6.309], [7.087, 1.23, 2.441], [2.95, 10.85, 9.81], [10.74, 10.675, 10.032], [9.444, 7.053, 9.102]], "N": [[10.036, 3.854, 11.218], [5.055, 3.284, 7.904], [3.131, 7.452, 7.648], [9.249, 4.553, 8.516], [8.29, 0.11, 0.554], [4.918, 9.689, 8.309], [5.503, 10.52, 5.697], [1.122, 9.267, 3.978], [5.162, 0.827, 9.591], [8.502, 2.018, 9.662], [11.106, 2.832, 6.025], [3.777, 9.811, 3.619], [6.834, 1.183, 7.374], [9.65, 0.811, 7.485], [11.2, 2.663, 8.956], [1.116, 0.76, 7.352], [9.783, 6.632, 0.668], [7.908, 8.802, 1.755], [1.58, 6.736, 2.785], [8.595, 8.784, 10.761], [4.237, 5.282, 6.221], [10.614, 7.185, 4.109], [3.405, 4.937, 3.666], [2.974, 7.42, 4.995], [10.628, 6.71, 6.905], [2.641, 2.043, 9.361], [0.126, 8.629, 1.525], [6.071, 9.928, 11.132], [1.068, 5.214, 5.152], [7.6, 10.709, 9.062], [5.616, 7.544, 6.28], [2.719, 9.962, 6.231], [0.773, 6.061, 0.19], [3.949, 0.865, 7.277], [2.353, 3.278, 7.015]], "Si": [[2.272, 6.069, 4.174], [6.533, 2.546, 2.848], [1.401, 9.687, 0.873], [6.483, 6.183, 0.34], [1.565, 1.266, 2.458], [4.775, 4.687, 4.675], [8.208, 0.866, 8.421], [9.792, 0.61, 1.301], [10.214, 5.991, 8.44], [6.905, 8.514, 3.161], [4.858, 9.04, 0.657], [0.576, 10.912, 3.824], [4.879, 2.969, 1.287], [3.196, 4.365, 2.033], [3.473, 1.064, 1.154], [5.422, 10.203, 3.965], [7.81, 1.639, 11.249], [5.306, 1.625, 8.044], [3.426, 10.236, 1.946], [11.073, 1.779, 7.476], [8.42, 9.168, 9.117], [8.362, 7.51, 0.588], [1.341, 3.522, 5.602], [2.653, 2.097, 4.29], [0.446, 7.965, 3.07], [3.997, 6.961, 6.285], [8.529, 3.721, 3.111], [2.655, 9.092, 4.703], [9.722, 3.286, 9.6], [1.239, 10.399, 7.099], [2.51, 1.688, 7.677], [0.106, 11.269, 11.197], [6.917, 6.484, 6.699], [10.953, 6.075, 5.367], [3.698, 4.263, 7.492], [9.718, 11.322, 3.502], [9.64, 3.278, 5.203], [5.64, 4.208, 10.872], [10.713, 5.183, 0.709], [5.941, 10.654, 9.592], [7.705, 9.891, 0.419], [4.977, 2.455, 4.493], [2.155, 6.221, 1.194], [4.187, 10.62, 6.8], [11.177, 7.54, 0.216], [9.262, 2.879, 1.117], [3.499, 0.822, 10.229], [5.384, 7.252, 2.047], [3.844, 8.286, 8.921], [1.326, 3.065, 9.85], [6.943, 0.097, 6.023]]}}, "structure_relaxed_by_dft": {"cubic_cell_side_angstrom": 11.348, "positions_angstrom": {"H": [[7.404, 8.195, 8.494], [7.455, 5.759, 5.445], [6.045, 6.917, 10.402], [1.915, 3.549, 2.103], [11.24, 8.103, 10.208], [10.045, 7.463, 6.734], [0.762, 1.104, 10.853], [5.427, 1.788, 5.697], [1.327, 9.753, 8.4], [8.579, 4.022, 6.265], [0.673, 0.166, 5.069], [4.417, 4.689, 10.134], [6.35, 1.584, 11.322], [2.92, 7.2, 0.447], [9.656, 0.172, 6.764], [8.341, 5.126, 3.112], [2.7, 8.868, 9.558], [5.768, 8.571, 5.917], [5.802, 11.331, 3.123], [0.067, 9.816, 6.402], [1.72, 4.448, 9.527], [0.198, 5.559, 8.881], [10.891, 4.688, 2.222], [9.914, 7.904, 4.321], [8.771, 1.807, 5.626], [5.942, 3.793, 7.77], [7.291, 0.768, 4.731], [5.926, 5.438, 4.142], [1.916, 8.955, 10.962], [6.579, 3.529, 9.948], [3.359, 5.146, 8.589], [1.285, 2.992, 11.332], [5.648, 9.097, 7.831], [7.762, 7.733, 4.183], [9.617, 9.207, 8.257], [7.091, 6.077, 7.777], [4.915, 7.407, 9.396], [9.984, 4.881, 4.788], [3.939, 8.536, 10.902], [2.555, 0.9, 5.198], [8.127, 7.846, 6.421], [9.5, 0.643, 4.335], [2.163, 7.565, 7.476], [8.221, 4.706, 8.759], [0.378, 2.195, 2.115], [4.1, 6.851, 2.534], [8.042, 10.484, 6.304], [7.037, 1.176, 2.452], [2.977, 10.815, 9.849], [10.725, 10.67, 10.125], [9.611, 7.029, 9.055]], "N": [[10.045, 3.685, 0.056], [5.074, 3.278, 7.888], [3.155, 7.429, 7.629], [9.219, 4.517, 8.755], [8.255, 11.341, 0.589], [4.931, 9.694, 8.277], [5.524, 10.523, 5.666], [1.191, 9.295, 3.876], [5.169, 0.813, 9.601], [8.504, 1.946, 9.754], [11.032, 2.906, 6.128], [3.82, 9.831, 3.591], [6.848, 1.154, 7.402], [9.699, 0.755, 7.6], [11.21, 2.643, 9.041], [1.124, 0.776, 7.328], [9.772, 6.543, 0.63], [7.853, 8.659, 1.688], [1.616, 6.711, 2.763], [8.598, 8.694, 10.722], [4.293, 5.28, 6.212], [10.665, 7.258, 4.066], [3.431, 4.93, 3.667], [3.014, 7.436, 4.965], [10.354, 6.495, 6.746], [2.648, 2.017, 9.349], [0.201, 8.546, 1.427], [6.061, 9.842, 11.078], [1.102, 5.232, 5.157], [7.605, 10.669, 9.073], [5.621, 7.612, 6.23], [2.728, 9.98, 6.192], [0.749, 5.929, 0.223], [3.962, 0.856, 7.28], [2.365, 3.288, 7.006]], "Si": [[2.292, 6.069, 4.179], [6.503, 2.493, 2.882], [1.421, 9.67, 0.811], [6.443, 6.133, 0.262], [1.473, 1.232, 2.461], [4.789, 4.646, 4.672], [8.225, 0.831, 8.47], [9.7, 0.381, 1.544], [10.209, 5.876, 8.356], [6.953, 8.434, 3.163], [4.829, 9.008, 0.619], [0.394, 10.856, 3.774], [4.872, 2.944, 1.313], [3.182, 4.332, 2.056], [3.412, 1.094, 1.182], [5.483, 10.147, 3.94], [7.807, 1.542, 11.333], [5.323, 1.615, 8.057], [3.434, 10.229, 1.922], [11.074, 1.791, 7.528], [8.399, 9.113, 9.091], [8.339, 7.398, 0.52], [1.266, 3.543, 5.639], [2.546, 2.074, 4.306], [0.49, 7.969, 3.022], [4.032, 6.963, 6.258], [8.5, 3.647, 3.261], [2.68, 9.109, 4.658], [9.73, 3.207, 9.748], [1.243, 10.41, 7.074], [2.521, 1.69, 7.657], [0.026, 11.28, 11.327], [7.12, 6.773, 6.46], [10.877, 5.975, 5.197], [3.719, 4.274, 7.482], [9.472, 10.676, 3.588], [9.394, 3.114, 5.419], [5.589, 4.144, 10.853], [10.689, 5.089, 0.811], [5.943, 10.634, 9.574], [7.691, 9.788, 0.385], [4.886, 2.389, 4.491], [2.154, 6.172, 1.176], [4.204, 10.622, 6.767], [11.179, 7.43, 0.162], [9.265, 2.689, 1.303], [3.504, 0.811, 10.235], [5.399, 7.232, 1.983], [3.855, 8.287, 8.895], [1.364, 3.069, 9.862], [6.972, 0.122, 6.003]]}}, "run_times": ["melt and quenches on learned NEPs in LAMMPS, and an anneal on PET-MAD-S 1.6, 6 runs (133 to 137 atoms): 6,044 to 6,354 s each on 4 vCPUs (AMD EPYC).", "r²SCAN+rVV10 relaxation in VASP, 6 runs (133 to 137 atoms): 239 to 2,173 s each on 16 vCPUs (AMD EPYC, Intel Xeon).", "r²SCAN response to a field in VASP, 4 runs (133 to 137 atoms): 723 to 948 s each on 16 vCPUs (AMD EPYC, Intel Xeon).", "r²SCAN+rVV10 force constants in VASP, 4 runs (133 to 137 atoms): 662 to 788 s each on 16 vCPUs (AMD EPYC, Intel Xeon).", "r²SCAN+rVV10 elastic constants in VASP, 6 runs (133 to 137 atoms): 945 to 2,905 s each on 16 vCPUs (AMD EPYC).", "HSE06 levels in VASP, 4 runs (133 to 137 atoms): 116 to 157 s each on 16 vCPUs (AMD EPYC, Intel Xeon).", "r²SCAN optical spectrum in VASP, 4 runs (133 to 137 atoms): 353 to 537 s each on 16 vCPUs (AMD EPYC, Intel Xeon)."]}